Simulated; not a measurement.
{"formula": "Sr2CaPd7Pt2", "space_group": "R-3m", "property": "magnetic ground state among collinear orders", "method": {"name": "r²SCAN", "program": "dft", "known_error": "On metals with no moment on V to Ni or in an f shell in our tests, it told rightly whether a magnet has a net moment or is an antiferromagnet in 4 of 7, gave moments to 7 of 18 that have no magnetic order, and made weak magnets' moments several times too large. Its competing phases and elements may have used any of our builds. Put on one zero, their energies agreed within 0.13 meV per atom in nine of ten, but about one magnetic run in fifty ended in another state."}, "notes": ["The moments are spins alone, and a site's is that within a sphere whose radius is about 0.4 of its atom's shortest bond.", "A label such as Pd1 counts that element's sites, in the structure's order.", "The values with spin–orbit coupling rest on a further run, with no atom moved and the spins started along c. All the others leave it out.", "The polarisation is averaged over about 0.1 eV."], "caution": "Some of these results are doubtful; see the notes after them.", "values": {"magnetic_order": "ferromagnetic", "kind_of_order_is_decided_in_this_method": false, "net_moment_μB_per_formula_unit": 0.9, "magnetisation_T": 0.046, "site_moments_μB": {"Pd1": 0.05, "Pd2": 0.1, "Pt": 0.16}, "spin_polarisation_at_fermi_level_percent": 18, "with_spin_orbit": {"net_spin_moment_μB_per_formula_unit": 0.0}, "without_it_on_the_same_k_points": {"net_spin_moment_μB_per_formula_unit": 0.78}, "list_of_orders": [{"order": "parallel spins (0.1 μB on Pt)", "energy_meV_per_magnetic_atom": 0}, {"order": "no moments", "energy_meV_per_magnetic_atom": 0.5}]}, "structure": {"cell": {"a": 5.437, "c": 26.816}, "sites": [["Sr", "6c", 0, 0, 0.1389], ["Ca", "3a", 0, 0, 0], ["Pd", "3b", 0, 0, 0.5], ["Pd", "18h", 0.166, 0.834, 0.2516], ["Pt", "6c", 0, 0, 0.3327]], "relaxed_in": "r²SCAN", "starting_structure": "a calculated one from the Open Quantum Materials Database"}, "ground_state": {"method": "r²SCAN", "program": "dft", "energy_above_hull_meV_per_atom": 95}, "notes_on_the_results": {"notes": ["By their coarse meshes of k-points, the list's energies can be several meV off.", "The magnetic order is undecided, since the lowest states are too close to rank with confidence. One of them has no moments, and the values are for another. DFT often gives a metal weak moments that the real one lacks, so this one's may not be real.", "This is the lowest state found from seven collinear starts. The list's distances and energies, per magnetic atom, are from rougher runs with fewer k-points, on the structure relaxed from parallel spins. With the full k-points, and relaxed only where that promised a gain, the best other state lies 1.0 meV per magnetic atom higher. The atoms that count as magnetic here are 6/7 of the Pd and all of the Pt.", "Its states at the Fermi level have no value with spin–orbit coupling, since the ground state and the further runs with it and without it don't all have the same net moment, which may or may not be the coupling's doing.", "The moments vanish in a run with spin–orbit coupling, so the magnetic order that is given may exist only without it."]}}